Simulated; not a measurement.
{"formula": "TlSbP2Se6", "space_group": "P2_1", "property": "electric field gradients and quadrupole couplings", "method": {"name": "r²SCAN+rVV10", "program": "dft", "known_error": "In our tests on 74 crystals, 83 quadrupole couplings of various elements lay typically 10% from the measured ones, and within 25% four times in five, though small ones can be far off."}, "notes": ["The gradients are for atoms at rest. Vzz is the tensor's principal value of largest size. A coupling is the size of eQVzz/h, for the isotope's tabulated quadrupole moment Q (Stone, IAEA, INDC(NDS)-0833, 2021). A site's number counts its element's sites in the structure's order.", "Spin–orbit coupling is left out, which can move the gradients at and beside Tl and Sb. In our tests it moved some heavy elements' by next to nothing, and Bi's in Bi₂Se₃ by over half.", "We haven't compared a gradient at Tl with measurement, so the known error doesn't cover it.", "The remaining notes are on the crystal's structure and ground state.", "The gap in r²SCAN+rVV10 is typically 20 to 30% too narrow, by our tests."], "caution": "Some of these results are doubtful; see the notes after them.", "values": {"sites": {"Tl": {"Vzz_1e21_V_per_m2": -2.46, "asymmetry": 0.62}, "Sb": {"Vzz_1e21_V_per_m2": -12.2, "asymmetry": 0.16, "Vzz_axis": "at 48° to its shortest bond (to Se)", "isotope": "121Sb", "quadrupole_coupling_size_MHz": 160, "highest_NQR_line_MHz": 47.6}, "P1": {"Vzz_1e21_V_per_m2": -1.78, "asymmetry": 0.75}, "P2": {"Vzz_1e21_V_per_m2": -2.02, "asymmetry": 0.61}, "Se1": {"Vzz_1e21_V_per_m2": 45.3, "asymmetry": 0.33}, "Se2": {"Vzz_1e21_V_per_m2": 39.6, "asymmetry": 0.54}, "Se3": {"Vzz_1e21_V_per_m2": -43.6, "asymmetry": 0.73}, "Se4": {"Vzz_1e21_V_per_m2": 45.9, "asymmetry": 0.15}, "Se5": {"Vzz_1e21_V_per_m2": 38.6, "asymmetry": 0.81}, "Se6": {"Vzz_1e21_V_per_m2": -39.0, "asymmetry": 0.73}}}, "structure": {"cell": {"a": 6.867, "b": 7.917, "c": 9.946, "beta": 90.57}, "sites": [["Tl", "2a", 0.1873, 0, 0.0028], ["Sb", "2a", 0.3176, 0.7172, 0.4847], ["P", "2a", 0.1943, 0.2945, 0.3213], ["P", "2a", 0.3017, 0.5068, 0.1902], ["Se", "2a", 0.0768, 0.7011, 0.7634], ["Se", "2a", 0.086, 0.7041, 0.2254], ["Se", "2a", 0.1533, 0.4147, 0.5238], ["Se", "2a", 0.3394, 0.4115, 0.9924], ["Se", "2a", 0.4214, 0.0967, 0.3208], ["Se", "2a", 0.4315, 0.0873, 0.6967]], "relaxed_in": "r²SCAN+rVV10", "starting_structure": "a calculated one from the Materials Project"}, "ground_state": {"method": "r²SCAN+rVV10", "program": "dft", "energy_above_hull_meV_per_atom": 0, "magnetic_order": "none"}, "notes_on_the_results": {"notes": ["By Löwdin's projections, Sb's p orbital along the axis of Vzz holds 0.89 electrons, and the two across it 0.77 each on average. These counts move charge from anions to cations, so they compare only between sites with like neighbours, and to about 0.03 electron. In our tests an imbalance of under 0.2 electron followed the gradient poorly.", "Where the asymmetry is near 1, Vzz's sign and axis say little."]}, "run_times": {"this_property": ["r²SCAN+rVV10 single point with electric field gradients (20 atoms, 72 k-points): 28 s on 16 vCPUs (AMD EPYC).", "r²SCAN+rVV10 single point (20 atoms, 72 k-points): 47 s on 16 vCPUs (AMD EPYC).", "Together these used 20 vCPU-minutes."]}}